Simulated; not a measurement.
{"formula": "La2Cr2C2N", "space_group": "C2/m", "property": "Bader charges", "method": {"name": "r²SCAN, with Bader's analysis of the density", "program": "our DFT code", "known_error": "In our tests on over 100 crystals, our DFT code's and VASP's mean charges of an element differed by 0.01 e in the median, and by about 0.3 e at most, in perchlorates, where our DFT code's match a calculation with all the electrons."}, "notes": ["A Bader charge is not an oxidation state: in a salt it's usually smaller, and in an alloy it also counts how the atoms share the space.", "Our own script averages the atoms' charges, and gives any maximum of the density on a bond between two like atoms of a non-metal or metalloid to those atoms.", "Electrons between the atoms, as in an electride, count as an atom's unless the density has a maximum there.", "The remaining notes are on the crystal's structure and ground state.", "r²SCAN can give a metal moments that are too large, or that the real one lacks, and can choose the wrong order.", "r²SCAN puts the magnetic metals Cr, Fe and Co too low in energy beside many of their compounds, so this crystal's energy above the hull may be too high."], "structure": {"cell": {"a": 10.563, "b": 3.429, "c": 6.615, "beta": 122.31}, "sites": [["La", "4i", 0.4277, 0, 0.6657], ["Cr", "4i", 0.1975, 0, 0.0771], ["C", "4i", 0.1992, 0, 0.7672], ["N", "2a", 0, 0, 0]], "relaxed_in": "r²SCAN", "starting_structure": "a calculated one from the Alexandria database"}, "values": {"mean_charges_e": {"La": 1.46, "Cr": 1.05, "C": -1.69, "N": -1.65}, "mean_basin_volumes_Å3": {"La": 20.2, "Cr": 9.8, "C": 14.8, "N": 11.7}}, "ground_state": {"method": "r²SCAN", "program": "our DFT code", "energy_above_hull_meV_per_atom": 99, "magnetic_order": "antiferromagnetic"}, "run_times": {"this_property": ["Our DFT code, r²SCAN single point with Bader charges (14 atoms, 540 k-points, spin-polarised): 1.9 min on 16 vCPUs (AMD EPYC)."]}}